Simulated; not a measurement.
{"formula": "K2Te", "space_group": "Fm-3m", "property": "relaxed structure and ground state", "method": {"name": "vdW-DF-cx", "program": "VASP 6.6.1", "in_general": "The crystal is relaxed with density functional theory in VASP, a plane-wave PAW code, using vdW-DF-cx, a nonlocal van der Waals functional, with spin. DFT starts from a learned potential's guess (PET-MAD or PET-OMat) where that lies near the starting structure, and from the starting structure too where the guess goes far. A few collinear magnetic orders are tried wherever a moment survives, and the relaxation keeps the starting symmetry unless such an order lowers it. All this is at 0 K, for perfectly ordered crystals, without zero-point energy, spin–orbit coupling or a Hubbard U. VASP gives the energies, forces and stresses, and our own optimiser moves the atoms and the cell, with the stress corrected for the finite cutoff.", "caveats": ["Spin–orbit coupling, which is left out, may narrow this gap. In our tests on 257 tellurides, pooled over methods from PBE and r²SCAN to hybrids and G₀W₀, it took 0.2 eV off the gap in the median, and up to 0.6."]}, "values": {"volume_Å3_per_atom": 44.96, "density_g_per_cm3": 2.53, "formation_energy_eV_per_atom": -1.025, "band_gap_eV": 2.22, "least_direct_gap_eV": 2.28, "magnetic_order": "none"}, "structure": {"cell": {"a": 8.141}, "sites": [["K", "8c", 0.25, 0.25, 0.25], ["Te", "4a", 0, 0, 0]], "relaxed_in": "vdW-DF-cx", "starting_structure": "a measured one from the Crystallography Open Database", "before_relaxation": {"space_group": "Fm-3m", "cell": {"a": 8.152}, "sites": [["K", "8c", 0.25, 0.25, 0.25], ["Te", "4a", 0, 0, 0]]}}, "measured": ["Measured at an unlisted temperature: a = 8.152 Å (Zintl et al., Zeitschrift für Elektrochemie und angewandte physikalische Chemie 40, 588, 1934; COD 1011377). Cells that old were often given in kX units, and so may be 0.2% too short. The relaxed volume is 0.4% smaller."], "notes_on_the_results": {"notes": ["Relaxed K₂Te: space group Fm-3m, 3 atoms in the primitive cell, 44.96 Å³ per atom, 2.53 g/cm³", "Neighbours: K has 4 Te at 3.53 Å [KTe₄ tetrahedron]. Te has 8 K at 3.53 Å [TeK₈ cube].", "Formation energy: −1.025 eV per atom, from bcc K (space group Im-3m) and trigonal Te (space group P3_121).", "Magnetism: no moments survive from a start with parallel spins.", "Band gap (vdW-DF-cx): 2.22 eV, indirect, from L to Γ. The least direct gap is 2.28 eV, at Γ. Spin–orbit coupling, which is left out, may narrow this gap. In our tests on 257 tellurides, pooled over methods from PBE and r²SCAN to hybrids and G₀W₀, it took 0.2 eV off the gap in the median, and up to 0.6."]}, "run_times": {"this_calculation": ["VASP, vdW-DF-cx single point (3 atoms, 4×4×4 k-mesh, spin-polarised, light settings): 20 s on 16 vCPUs (Intel Xeon).", "The learned potential PET-OMat, finite-difference Hessian to precondition DFT's relaxation, 2 runs (3 atoms): 8 to 13 s each on 4 vCPUs (AMD EPYC).", "VASP, vdW-DF-cx relaxation, 2 runs (3 atoms, 3 steps): 44 s (4×4×4 k-mesh) and 57 s (6×6×6 k-mesh) on 16 vCPUs.", "VASP, vdW-DF-cx single point with band energies (3 atoms, 4×4×4 k-mesh, bands at 44 k-points): 40 s on 16 vCPUs (Intel Xeon).", "Together these used 44 vCPU-minutes."]}}